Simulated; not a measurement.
{"property": "the formation energy and dipole of a step, from a vicinal face", "crystal": "TiN, in the rock salt structure", "terrace": "N-ended (111)", "step": "the open step along [11-2]", "vicinal_face": "(7 11 9)", "PBEsol_sizes_ang": {"terraces' width": 13.4, "step's period": 5.16, "step's height": 2.43}, "series": ["The open step along [11-2] on N-ended TiN(111), by the terraces' width", "The open step along [11-2] between N-ended (111) terraces, on the (7 11 9) faces of rock salt crystals, by the crystal"], "method": "Plane-wave PAW DFT in VASP 6.6.1, in r²SCAN+rVV10, PBEsol, RPBE and LDA, with the datasets N and Ti_pv (made for PBE), a cutoff of 500 eV and 0.3 eV of first-order Methfessel–Paxton smearing, from which the energies are extrapolated to none. In rVV10, b is 11.95. PBEsol relaxed the atoms, keeping their symmetry, until no force passed 0.010 eV/Å, with rough real-space projectors and 12 k-points in the whole zone. Each method's energy is a single point on that structure, stretched to the method's own bulk lattice, on 56 k-points in PBEsol and as dense a mesh in the others. Each slab's energy includes a small correction for the truncation of its Ewald sum. The runs have no spin. There is no spin–orbit, zero-point or thermal term. No reconstruction was tried, though some real faces and edges have one.", "definitions": "A vicinal face is a regular staircase of terraces and steps, each one layer high. The step's energy is the face's energy less that of its terraces, for each period or length of step, so it includes the steps' interaction at this spacing. The terraces' part is read from a straight line through the energies of relaxed flat slabs of 3 to 11 layers, whose single points have 1369 k-points, at as many Ti atoms for the area projected on the terrace. That fit, and the mean that gives the terrace's work function, weight the thicker slabs more. The edge can end at different rows of atoms, and 2 such endings are given, from the lowest in PBEsol up. Each is the one that lacks fewest neighbours for its composition, of those in which each of the layer's planes ends in a whole row. Compositions that are off by 1.5 atoms or more in each period weren't tried, nor edges with a singly bonded atom. No edge with partly filled rows or swapped atoms was tried. An edge with more or less N has an energy that depends on the chemical potentials. It's given midway between the limits that the pure elements set at 0 K (with N as N₂ gas), and at each limit, though other compounds may narrow that range. This terrace's planes have each element in turn, and a layer is one of each. Its surface energy is given at the midway potentials too, where its other ending may be the lower. The dipole is the fall in the work function from the flat terrace's, times the face's area for each period of step and the vacuum's permittivity, and is positive with its positive end outward. Each slab was cut from the bulk crystal with a centre of inversion, so that its two faces are alike, and no atom is held. Lengths are in Å, and atoms are listed from the outermost in. Neighbours are those within 2.53 Å as cut. An atom's move and the mean change in its distances to them are from the slab as cut. Its d centre is the mean energy of its filled d states, relative to the Fermi level.", "known_errors": "This method missed our check against 13 measured step energies, some of which are free energies at high temperature. r²SCAN+rVV10's median error was 17% (PBEsol 11%, LDA 14%, RPBE 41%), within our mark of 20%, but only 61% of clearly different pairs came in the right order, where we asked for 80%. Its eight values on Cu, Ag, Pt and Pb were all within 20%, and two on TiN(100) within 31%. On Nb(110) it was five times the measured value, whose surface probably held oxygen. Its dipoles were 28% under the measured one on Cu(111), and 76% under on Pt(111). In PBEsol tests, steps' energies on Cu(111), Cu(100), Ru(0001), Mo(110) and Ir(111) stayed within ±1.5% in slabs 16 to 24 Å thick. Al's were up to 17% higher at 18 Å than at 24 Å with a denser k-mesh and wider smearing, and their dipoles were up to 3.5 times as large, or of the other sign. From 24 to 36 Å, four of Al's then stayed within ±3%, though their dipoles still moved by 10 to 28%. One on Ir(110) varied by ±9% from 18 to 30 Å, one on Pb(100) by ±10% from 18 to 24 Å, and one on Pb(111) by ±13% from 18 to 36 Å. On wide terraces of Cu and Ag, a k-mesh 1.7 times as dense each way moved them by 1 to 3%. Relaxing in each method moved those on Cu, Ru, Mo and TiN(100) by at most 0.5%. None of 13 steps found a lower structure when shaken in a cell twice as long.", "endings": [{"ending": "the first, in which the atom with fewest neighbours is N, with 3, and each period has 1 fewer N atom than the crystal and its terraces would have", "step_energy_meV_per_period": {"r²SCAN+rVV10": -1298, "PBEsol": -1927, "RPBE": -1698, "LDA": -2001}, "step_energy_meV_per_ang": {"r²SCAN+rVV10": -250.3, "PBEsol": -373.7, "RPBE": -323.8, "LDA": -390.7}, "agreement": "The methods agree on its sign, and their range is 41% of their mean.", "step_energy_at_the_Ti-rich_limit_meV_per_period": {"r²SCAN+rVV10": -3344, "PBEsol": -3871, "RPBE": -3232, "LDA": -4179}, "step_energy_at_the_N-rich_limit_meV_per_period": {"r²SCAN+rVV10": 747, "PBEsol": 16, "RPBE": -163, "LDA": 177}, "changes_in_PBEsol's_energy_per_period_in_numerical_checks": {"a slab about 13 Å thick in place of 18": "+50 meV (3%)", "a k-mesh about 1.25 times as coarse each way": "-1 meV (0%)", "the two flat slabs of the nearest thicknesses in place of the line through all": "-18 meV (1%)"}, "trial_with_spin": "In r²SCAN+rVV10, on the relaxation's k-mesh and begun with 1 μB on each transition-metal atom, the thinner slab kept no moment over 0.05 μB.", "vicinal_face's_surface_energy_J_per_m2": {"r²SCAN+rVV10": 3.193, "PBEsol": 3.348, "RPBE": 2.521, "LDA": 3.677}, "vicinal_face's_work_function_eV": {"r²SCAN+rVV10": 5.73, "PBEsol": 5.68, "RPBE": 5.47, "LDA": 5.96}, "step_dipole_debye_per_period": {"r²SCAN+rVV10": 2.759, "PBEsol": 2.528, "RPBE": 2.585, "LDA": 2.484}, "change_in_PBEsol's_dipole_on_the_thinner_slab": "-0.012 debye (0%)", "in_PBEsol": {"missing_neighbours_per_period_beyond_the_terraces'": 0.0, "fall_in_the_step's_energy_by_relaxation_meV_per_period": -2302, "slab": {"face": "(7 11 9)", "atoms": {"N": 70, "Ti": 63}, "thickness_in_the_terrace's_layers": 7.0, "cell_ang": [[5.157, 0.0, 0.0], [0.86, 13.618, 0.0], [0.0, 0.0, 30.3]], "upper_face's_atoms_that_lack_neighbours": ["N at 0.85 3.13 24.07; 3 neighbours; moved by -0.01 +0.25 -0.24; bonds -8.4%", "N at 3.37 1.56 23.86; 3 neighbours; moved by -0.06 +0.15 -0.19; bonds -9.6%", "N at 1.69 13.67 23.63; 3 neighbours; moved by -0.03 +0.10 -0.16; bonds -9.7%", "N at 4.29 12.17 23.36; 3 neighbours; moved by -0.01 +0.07 -0.16; bonds -10.0%", "Ti at 5.26 4.58 23.11; 4 neighbours; moved by +0.10 +0.02 -0.28; bonds -7.8%; d centre -3.68 eV", "N at 1.72 10.70 23.09; 3 neighbours; moved by +0.00 +0.06 -0.17; bonds -9.9%", "Ti at 2.45 3.00 23.06; 5 neighbours; moved by -0.12 -0.09 -0.07; bonds -3.9%; d centre -3.59 eV", "N at 4.31 9.20 22.82; 3 neighbours; moved by +0.01 +0.03 -0.17; bonds -9.8%", "N at 1.74 7.73 22.51; 3 neighbours; moved by +0.02 +0.02 -0.21; bonds -9.6%", "N at 4.35 6.17 22.32; 4 neighbours; moved by +0.05 -0.07 -0.14; bonds -4.1%", "N at 1.68 4.78 22.08; 5 neighbours; moved by -0.04 +0.00 -0.11; bonds -1.8%"]}}}, {"ending": "the second, in which the atom with fewest neighbours is N, with 2, and each period has no excess of either element", "step_energy_meV_per_period": {"r²SCAN+rVV10": 1085, "PBEsol": 963, "RPBE": 782, "LDA": 1033}, "step_energy_meV_per_ang": {"r²SCAN+rVV10": 209.2, "PBEsol": 186.8, "RPBE": 149.2, "LDA": 201.6}, "agreement": "The methods agree on its sign, and their range is 31% of their mean.", "changes_in_PBEsol's_energy_per_period_in_numerical_checks": {"a slab about 13 Å thick in place of 18": "+7 meV (1%)", "a k-mesh about 1.25 times as coarse each way": "-1 meV (0%)", "the two flat slabs of the nearest thicknesses in place of the line through all": "-10 meV (1%)"}, "trial_with_spin": "In r²SCAN+rVV10, on the relaxation's k-mesh and begun with 1 μB on each transition-metal atom, the thinner slab kept no moment over 0.05 μB.", "vicinal_face's_surface_energy_J_per_m2": {"r²SCAN+rVV10": 3.731, "PBEsol": 4.007, "RPBE": 3.068, "LDA": 4.379}, "vicinal_face's_work_function_eV": {"r²SCAN+rVV10": 6.75, "PBEsol": 6.62, "RPBE": 6.41, "LDA": 6.9}, "step_dipole_debye_per_period": {"r²SCAN+rVV10": 0.837, "PBEsol": 0.771, "RPBE": 0.786, "LDA": 0.752}, "change_in_PBEsol's_dipole_on_the_thinner_slab": "+0.008 debye (1%)", "in_PBEsol": {"missing_neighbours_per_period_beyond_the_terraces'": 2.0, "fall_in_the_step's_energy_by_relaxation_meV_per_period": -824, "slab": {"face": "(7 11 9)", "atoms": {"N": 71, "Ti": 62}, "thickness_in_the_terrace's_layers": 6.9, "cell_ang": [[5.157, 0.0, 0.0], [0.86, 13.618, 0.0], [0.0, 0.0, 30.6]], "upper_face's_atoms_that_lack_neighbours": ["N at 2.18 3.77 24.38; 2 neighbours; moved by +0.03 +0.16 -0.22; bonds -14.9%", "N at 4.66 2.39 24.13; 3 neighbours; moved by -0.06 +0.25 -0.21; bonds -9.6%", "N at 2.13 0.85 23.87; 3 neighbours; moved by -0.02 +0.17 -0.20; bonds -9.6%", "N at 5.57 12.97 23.62; 3 neighbours; moved by -0.01 +0.14 -0.19; bonds -9.9%", "Ti at 3.71 3.93 23.52; 5 neighbours; moved by -0.16 +0.11 +0.12; bonds -1.7%; d centre -3.13 eV", "N at 3.01 11.48 23.35; 3 neighbours; moved by +0.00 +0.11 -0.19; bonds -9.9%", "N at 5.59 9.99 23.09; 3 neighbours; moved by +0.01 +0.09 -0.19; bonds -9.9%", "N at 3.02 8.50 22.82; 3 neighbours; moved by +0.01 +0.06 -0.19; bonds -9.8%", "N at 5.61 7.02 22.53; 3 neighbours; moved by +0.02 +0.05 -0.21; bonds -9.7%", "N at 3.07 5.50 22.27; 4 neighbours; moved by +0.06 +0.00 -0.21; bonds -5.2%", "N at 0.42 4.06 22.02; 5 neighbours; moved by -0.01 +0.02 -0.19; bonds +0.4%"]}}}], "terrace's_surface_energy_J_per_m2": {"r²SCAN+rVV10": 3.543, "PBEsol": 3.849, "RPBE": 2.943, "LDA": 4.207}, "terrace's_work_function_eV": {"r²SCAN+rVV10": 7.19, "PBEsol": 7.03, "RPBE": 6.82, "LDA": 7.31}, "crystal's_formation_energy_eV_per_formula_unit": {"r²SCAN+rVV10": -4.09, "PBEsol": -3.89, "RPBE": -3.07, "LDA": -4.36}, "bulk_lattices_ang": {"r²SCAN+rVV10": {"a": 4.235}, "PBEsol": {"a": 4.211}, "RPBE": {"a": 4.28}, "LDA": {"a": 4.181}}, "doubts": ["Some of these results are doubtful; see the notes after them."], "notes_on_the_results": {"doubts": ["Of the first ending: The single points leave forces of up to 0.38 eV/Å in r²SCAN+rVV10 and 0.38 eV/Å in RPBE, so relaxing further in those methods would change the energy more than usual.", "Of the second ending: The single points leave forces of up to 0.46 eV/Å in r²SCAN+rVV10 and 0.60 eV/Å in RPBE, so relaxing further in those methods would change the energy more than usual. A distance between neighbours changes by 16% as the (7 11 9) slab relaxes, so its energy may include a rearrangement that the flat slabs can't make.", "The energy is negative in r²SCAN+rVV10, PBEsol, RPBE and LDA, by which the unreconstructed terrace may be unstable against forming steps."]}, "run_times": ["r²SCAN+rVV10 fit of a bulk lattice, in VASP, 2 runs (2 atoms): 189 to 1,588 s each on 16 vCPUs (AMD EPYC).", "PBEsol fit of a bulk lattice, in VASP, 2 runs (2 atoms): 48 to 453 s each on 16 vCPUs (AMD EPYC).", "RPBE fit of a bulk lattice, in VASP, 2 runs (2 atoms): 60 to 341 s each on 16 vCPUs (AMD EPYC).", "LDA fit of a bulk lattice, in VASP, 2 runs (2 atoms): 68 to 409 s each on 16 vCPUs (AMD EPYC).", "PBEsol relaxation of a slab, in VASP, which ended unfinished, 4 runs (97 to 133 atoms): 7,227 to 7,692 s each on 32 vCPUs (AMD EPYC).", "PBEsol relaxation of a slab, in VASP, 4 runs (97 to 133 atoms): 3,628 to 7,254 s each on 32 vCPUs (AMD EPYC).", "r²SCAN+rVV10 single point of a slab, in VASP, 4 runs (97 to 133 atoms): 1,101 to 64,297 s each on 32 vCPUs (AMD EPYC, Intel Xeon).", "PBEsol relaxation of a slab, in VASP, 9 runs (7 to 23 atoms): 176 to 2,213 s each on 16 vCPUs (AMD EPYC, Intel Xeon).", "r²SCAN+rVV10 single point of a slab, in VASP, 10 runs (7 to 23 atoms): 245 to 2,651 s each on 16 vCPUs (AMD EPYC).", "r²SCAN+rVV10 fit of a bond length, in VASP (2 atoms): 509 s on 16 vCPUs (AMD EPYC).", "PBEsol single point of a slab, in VASP, 6 runs (97 to 133 atoms): 7,292 to 16,766 s each on 32 vCPUs (AMD EPYC, Intel Xeon).", "PBEsol single point of a slab, in VASP, 10 runs (7 to 23 atoms): 128 to 1,113 s each on 16 vCPUs (AMD EPYC, Intel Xeon).", "PBEsol fit of a bond length, in VASP (2 atoms): 61 s on 16 vCPUs (AMD EPYC).", "RPBE single point of a slab, in VASP, 2 runs (133 atoms): 17,510 to 19,303 s each on 32 vCPUs (AMD EPYC).", "RPBE single point of a slab, in VASP, 13 runs (7 to 23 atoms): 121 to 1,559 s each on 16 vCPUs (AMD EPYC, Intel Xeon).", "RPBE fit of a bond length, in VASP (2 atoms): 78 s on 16 vCPUs (AMD EPYC).", "LDA single point of a slab, in VASP, 2 runs (133 atoms): 14,989 to 17,206 s each on 32 vCPUs (AMD EPYC).", "LDA single point of a slab, in VASP, 10 runs (7 to 23 atoms): 123 to 1,494 s each on 16 vCPUs (AMD EPYC).", "LDA fit of a bond length, in VASP (2 atoms): 56 s on 16 vCPUs (AMD EPYC)."]}